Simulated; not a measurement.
{"formula": "Mg2Sn2As3P", "space_group": "C2", "property": "point defect", "of": {"defect": "Sn vacancy"}, "method": {"name": "HSE06 supercell at one k-point, with the atoms held where r²SCAN+rVV10 left them after a search in PBEsol, and corrected for its size", "program": "VASP 6.6.1, with our DFT code for the band gap and the permittivities, and pydefect 0.10.1 for the correction", "known_error": "This sort of defect wasn't checked systematically, but donors' levels deeper than 0.1 eV were 0.3 eV from measured ones on average, and anion vacancies' 0.5 eV."}, "notes": ["Charges from +2 to −4 were calculated, in a supercell of 48 atoms whose images lie 11.2 Å apart. There, at one mean-value k-point, away from Γ, VASP relaxed 51 defect structures with PBEsol, and then, with r²SCAN+rVV10, the best at each charge that the defect held. A relaxation stops, often at its first step in the second functional, once it is predicted to gain under 4 meV more in the first or 8 meV in the second, and that gain is counted. One that runs out of steps may have up to 50 meV left. The size correction (after Kumagai and Oba) uses a static permittivity of 11.3 to 12.2 by axis.", "The remaining notes are on the crystal's structure and ground state.", "The gap in r²SCAN+rVV10 is typically 20 to 30% too narrow, by our tests."], "caution": "Some of these results are doubtful; see the notes after them.", "values": {"host_band_gap_eV": 1.49, "stable_charges": [2, 1, 0], "further_charges_may_be_stable": true, "transition_levels": [{"charges": "+2/+1", "above_valence_band_eV": 0.29, "below_conduction_band_eV": 1.19}, {"charges": "+1/0", "above_valence_band_eV": 0.34, "below_conduction_band_eV": 1.14}]}, "structure": {"cell": {"a": 13.186, "b": 6.044, "c": 6.004, "beta": 116.86}, "sites": [["Mg", "4c", 0.121, 0, 0.8629], ["Sn", "4c", 0.1242, 0.5105, 0.3777], ["As", "2a", 0, 0.2578, 0], ["As", "4c", 0.2502, 0.2579, 0.7533], ["P", "2b", 0, 0.7493, 0.5]], "relaxed_in": "r²SCAN+rVV10", "starting_structure": "a calculated one from the Open Quantum Materials Database"}, "ground_state": {"method": "r²SCAN+rVV10", "program": "our DFT code", "energy_above_hull_meV_per_atom": 2, "magnetic_order": "none"}, "notes_on_the_results": {"notes": ["VASP then ran HSE06 on five of the defect's structures and on the perfect cell, with the atoms held. Those are the states that were stable in r²SCAN or might become so, and the hybrid hasn't tested any other charge. The valence-band top is the perfect cell's highest level, moved by r²SCAN's step from its k-point to the true top, and the gap of 1.5 eV is HSE06's by our DFT code. These values leave out spin–orbit coupling, which narrows the ground state's gap by 0.05 eV.", "As the Fermi level rises through the gap, the defect's charge goes from +2 to +1, then 0. (+2/+1) lies 0.29 eV above the valence-band top and 1.19 eV below the conduction-band bottom. (+1/0) lies 0.34 eV above the valence-band top and 1.14 eV below the conduction-band bottom. No negative state was found to be stable in the gap (though the crossing (0/−1) lies only 0.33 eV inside the conduction band).", "Counting from the valence-band top, the study from r²SCAN+rVV10's energies, in the same gap, has (+2/+1) at 0.16 eV; (+1/0) at 0.29 eV.", "At a charge of 0, one As atom nearby moves 2.5 Å, into the empty site, and then has 1 P at 2.37 Å and 2 As at 2.48 Å. At a charge of +1, with one unpaired electron and 55% of the atoms' spin on one Sn and one As, one As atom nearby moves 2.5 Å, into the empty site, and then has 1 P at 2.36 Å and 2 As at 2.48 Å. At a charge of +2, one As atom nearby moves 2.4 Å, into the empty site, and then has 1 P at 2.35 Å and 2 As at 2.47 Å.", "At a charge of −2 or above, the vacancy's holes can bond the anions around it in many ways. So further starting structures brought those anions together, or moved one towards the empty site. The most promising new structures, if any, were also relaxed in r²SCAN+rVV10, and count where it finds them clearly lower. A still lower one isn't ruled out. That near the valence-band top, and at so high a charge, (+2/+1) may not lie in the gap at all, given the error of the correction for the cell's size.", "At a charge of 0, +1 and +2 it has in effect become As on Sn's site beside a vacancy of As. No barrier to that change was calculated, so a plain vacancy may persist, with other levels. Only the nearest neighbours are listed, so longer bonds may be left out.", "The study in r²SCAN has these doubts, which the hybrid hasn't tested. With the Fermi level at the conduction-band bottom, Mg on Sn's site and a distant vacancy of Mg together cost 1.2 eV less, so there this vacancy may turn into such a pair.", "The charge +1 is stable by only 0.03 eV, which is within this method's error, so it may not be stable at all."]}, "run_times": {"this_property": ["Our DFT code, r²SCAN single point, 2 runs (8 atoms): 10 s (50 k-points) and 17 s (200 k-points) on 4 vCPUs (AMD EPYC).", "Our DFT code, r²SCAN single point with band energies, 3 runs (8 atoms): from 8 s (50 k-points, bands at 5 k-points) to 20 s (50 k-points, bands at 106 k-points) on 4 vCPUs (AMD EPYC), summing to 47 s.", "Our DFT code, HSE06 single point with band energies (8 atoms, 75 k-points, bands at 3 k-points): 2.0 min on 16 vCPUs (AMD EPYC).", "Our DFT code, r²SCAN DFPT Γ-point phonons, permittivity and Born charges with their ground state (8 atoms, 120 k-points, 8×8×8 k-mesh for the density and further k-points of its own for the field's response): 2.8 min on 16 vCPUs (AMD EPYC).", "pydefect, finite-size charge corrections, 51 runs: 2 to 3 s each on 4 vCPUs (AMD EPYC), summing to 2.2 min.", "Its runs, timed or not, include those on the perfect crystal, and the semilocal search for the defect's structures."]}}